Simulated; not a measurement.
{"formula": "La2Nd2O4Se3", "space_group": "Amm2", "property": "relaxed structure and formation energy", "method": {"name": "r²SCAN", "program": "our DFT code", "known_error": "On compounds of trivalent lanthanides with 4f in the core in our tests, it missed measured volumes by 1.5% and five formation enthalpies by 0.1 eV per atom on average. Its competing phases and elements may have used any of our builds. Put on one zero, their energies agreed within 0.13 meV per atom in nine of ten, but about one magnetic run in fifty ended in another state."}, "notes": ["A learned potential took the relaxation's first steps, and DFT finished it. No distortion of lower symmetry was looked for, except any that an order of spins or orbitals brings, so the crystal may be unstable against one.", "The hull is built from a list of measured and predicted phases of these elements, in the same method. Most of those were relaxed by a learned potential and then loosely by DFT, which in a few left the potential's cell as it was.", "A label such as La1 counts that element's sites, in the structure's order.", "Our list of phases has no other structure of this formula, so none was compared.", "Nd is calculated as trivalent, with its 4f electrons held in the core, so their moment and levels are left out. Its PAW file is pslibrary's, regenerated with an added f projector that was set by agreement with VASP.", "Holding 4f in the core leaves false steps in formation energy from one lanthanide to the next. In our tests against measurement, and relative to La₂O₃, the sesquioxides in plain r²SCAN are bound too weakly by 0.4 eV for each Pr, 0.25 for Nd and 0.1 for Sm, and too strongly by up to 0.1 for Tb to Er and 0.2 for Tm. Gd's and Lu's, with 4f in the valence, are 0.15 and 0.2 too weak on that scale. The steps are smaller in alloys. The energy above the hull mostly cancels these steps. A frozen 4f shell overstates the lanthanides' contraction. In our r²SCAN tests against measured cells, insulators' volumes were typically 2% too large with Pr or Nd and 1 to 2% too small with Dy to Tm, against 0.5% too large with Y, La or Lu.", "The gap in r²SCAN is typically 20 to 30% too narrow, by our tests."], "structure": {"cell": {"a": 8.513, "b": 4.058, "c": 13.118}, "sites": [["La", "2a", 0, 0, 0], ["La", "2b", 0.5, 0, 0.0189], ["Nd", "4c", 0.2359, 0, 0.6844], ["O", "2a", 0, 0, 0.5879], ["O", "2b", 0.5, 0, 0.6178], ["O", "4c", 0.2439, 0, 0.0902], ["Se", "2a", 0, 0, 0.3078], ["Se", "4c", 0.3539, 0, 0.3537]], "relaxed_in": "r²SCAN", "before_relaxation": {"source": "a calculated one from the Open Quantum Materials Database", "space_group": "Amm2", "cell": {"a": 8.463, "b": 4.058, "c": 13.085}, "sites": [["La", "2a", 0, 0, 0], ["La", "2b", 0.5, 0, 0.0177], ["Nd", "4c", 0.2369, 0, 0.685], ["O", "2a", 0, 0, 0.5883], ["O", "2b", 0.5, 0, 0.6175], ["O", "4c", 0.2441, 0, 0.0907], ["Se", "2a", 0, 0, 0.31], ["Se", "4c", 0.3495, 0, 0.3548]]}}, "values": {"formation_energy_eV_per_atom": -3.075, "energy_above_hull_meV_per_atom": 1, "band_gap_eV": 1.76, "gap_is_direct": true, "least_direct_gap_eV": 1.76, "density_g_per_cm3": 6.35, "volume_Å3_per_atom": 20.6, "magnetic_order_without_4f_moments": "none", "dimensions_of_bonding": 3, "is_polar": true, "nearest_neighbours_Å": {"La–O": 2.33, "Nd–O": 2.37, "Se–Se": 2.49}, "neighbours": {"La1": "4 O (2 at 2.33 and 2 at 2.39 Å) and 2 Se at 3.24 Å [5 more Se at 4.04 to 4.11 Å]", "La2": "4 O (2 at 2.37 and 2 at 2.41 Å) and 4 Se at 3.22 Å", "Nd": "4 O (1 at 2.37, 2 at 2.38 and 1 at 2.41 Å) and 4 Se (2 at 3.17 and 2 at 3.28 Å)", "O1, O2 and O3": "2 La at 2.33 to 2.41 Å and 2 Nd at 2.37 to 2.41 Å", "Se1": "2 Se at 3.07 Å, 2 La at 3.24 Å and 4 Nd at 3.28 Å", "Se2": "2 Se at 2.49 and 3.07 Å, 2 Nd at 3.17 Å and 2 La at 3.22 Å"}, "shortest_distances_of_other_pairs_Å": {"La–Nd": 3.73}, "lowest_mixture_of_other_formulas": [{"formula": "La4O4Se3", "space_group": "Amm2", "share_of_atoms": 0.5, "formation_energy_eV_per_atom": -3.128, "structure_is_from": "the Materials Project"}, {"formula": "Nd4O4Se3", "space_group": "Amm2", "share_of_atoms": 0.5, "formation_energy_eV_per_atom": -3.022, "structure_is_from": "the Materials Project"}], "energy_above_that_mixture_meV_per_atom": 1}, "notes_on_the_results": {"notes": ["Through its 4 O and 2 Se, La1 shares edges with 2 La and 6 Nd, and corners with 2 La (La–O–La 127°) and 4 Nd. Through its 4 O and 4 Se, La2 shares faces with 2 La, edges with 6 Nd, and corners with 2 La and 4 Nd. Through its 4 O and 4 Se, Nd shares faces with 3 Nd, edges with 6 La, and corners with 4 La and 3 Nd.", "The formation energy is relative to double hcp La, double hcp Nd, O₂ molecules and trigonal Se.", "No moments survive from a start with parallel spins.", "The band gap is direct, at the zone-boundary point k = (0.5, 0, 0). Here k is in the reciprocal axes of the conventional cell."]}, "run_times": {"relaxation_and_ground_state": ["The learned potential PET-OMat, first guess at the structure, which DFT may not use (11 atoms): 9 s on 4 vCPUs (AMD EPYC).", "Our DFT code, r²SCAN single point, 2 runs (11 atoms): 23 s (48 k-points, spin-polarised) and 26 s (162 k-points) on 4 vCPUs (Intel Xeon).", "Our DFT code, r²SCAN relaxation (11 atoms, 48 k-points, 6 steps): 31 s on 4 vCPUs (Intel Xeon).", "Our DFT code, r²SCAN single point with band energies, 3 runs (11 atoms, 48 k-points): from 19 s (bands at 11 k-points) to 68 s (bands at 73 k-points) on 4 vCPUs (Intel Xeon), summing to 1.9 min.", "Together these used 13 vCPU-minutes."]}}